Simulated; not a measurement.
{"formula": "Ba3Ni2Zn", "space_group": "Pnma", "property": "electric field gradients and quadrupole couplings", "method": {"name": "r²SCAN", "program": "our DFT code", "known_error": "In our tests on 74 crystals, 83 quadrupole couplings of various elements lay typically 10% from the measured ones, and within 25% four times in five, though small ones can be far off."}, "notes": ["The gradients are for atoms at rest. Vzz is the tensor's principal value of largest size. A coupling is the size of eQVzz/h, for the isotope's tabulated quadrupole moment Q (Stone, IAEA, INDC(NDS)-0833, 2021). A site's number counts its element's sites in the structure's order."], "caution": "Some of these results are doubtful; see the notes after them.", "structure": {"cell": {"a": 12.551, "b": 4.468, "c": 13.21}, "sites": [["Ba", "4c", 0.0726, 0.25, 0.1148], ["Ba", "4c", 0.1854, 0.25, 0.8026], ["Ba", "4c", 0.3772, 0.25, 0.0479], ["Ni", "4c", 0.2962, 0.25, 0.461], ["Ni", "4c", 0.4373, 0.25, 0.8242], ["Zn", "4c", 0.1303, 0.25, 0.3599]], "relaxed_in": "r²SCAN", "starting_structure": "a guess, made by putting other elements into a known structure and scaling its cell"}, "values": {"sites": {"Ba1": {"Vzz_1e21_V_per_m2": -7.18, "asymmetry": 0.54, "isotope": "137Ba", "quadrupole_coupling_size_MHz": 40.9, "highest_NQR_line_MHz": 21.4}, "Ba2": {"Vzz_1e21_V_per_m2": 6.51, "asymmetry": 0.61, "isotope": "137Ba", "quadrupole_coupling_size_MHz": 37.1, "highest_NQR_line_MHz": 19.7}, "Ba3": {"Vzz_1e21_V_per_m2": 12.1, "asymmetry": 0.31, "isotope": "137Ba", "quadrupole_coupling_size_MHz": 68.8, "highest_NQR_line_MHz": 34.9}, "Ni1": {"Vzz_1e21_V_per_m2": -2.85, "asymmetry": 0.65, "isotope": "61Ni", "quadrupole_coupling_size_MHz": 11.2, "highest_NQR_line_MHz": 5.97}, "Ni2": {"Vzz_1e21_V_per_m2": 2.16, "asymmetry": 0.73, "isotope": "61Ni", "quadrupole_coupling_size_MHz": 8.47, "highest_NQR_line_MHz": 4.59}, "Zn": {"Vzz_1e21_V_per_m2": 5.21, "asymmetry": 0.59, "Vzz_axis": "at 89° to its shortest bond (to Ni)", "isotope": "67Zn", "quadrupole_coupling_size_MHz": 15.4, "highest_NQR_line_MHz": 4.35}}}, "ground_state": {"method": "r²SCAN", "program": "our DFT code", "energy_above_hull_meV_per_atom": 129, "magnetic_order": "none"}, "notes_on_the_results": {"notes": ["The gradient at Ni1 and Ni2 is less sure than the known error says. In our repeats of gradients over 0.3 × 10²¹ V/m² that passed our other checks, our DFT code's and VASP's sizes differed by over a quarter at 17 of 48 sites of Ni and 12 of 44 of Ir, against 4% of all others.", "At Ba1, Ba2, Ba3, Ni1 and Ni2, a coarser mesh of k-points may change the gradient by up to a quarter, or by 0.04 × 10²¹ V/m² where it is small."]}, "run_times": {"this_property": ["Our DFT code, r²SCAN single point with electric field gradients, 2 runs (24 atoms): 53 s (126 k-points) and 2.0 min (264 k-points) on 16 vCPUs (Intel Xeon)."]}}